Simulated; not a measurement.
{"material": "A free film of α (corundum, R-3c) Al2O3 with (10-10) faces, 12 layers of cations thick, at its crystal's own lattice, with 6 × (H2O taken up) on each face of the cell", "series": ["A free film of α (corundum, R-3c) Al2O3 with (10-10) faces, 12 layers of cations thick, at its crystal's own lattice, with both faces ended alike. What changes is the ending.", "A free film of α (corundum, R-3c) Al2O3 with (10-10) faces, 12 layers of cations thick, at its crystal's own lattice, with n × (H2O taken up) on each face of the cell. What changes is the number n."], "method": "Plane-wave PAW DFT in VASP 6.6.1, with static nuclei and a 600 eV cutoff, on a neutral periodic film of Al48O84H24 with 14 Å of vacuum and a dipole correction. It was cut from the crystal's r²SCAN+rVV10 structure (indexed on a cell of 4.750, 4.750 and 12.963 Å at 90.0°, 90.0° and 120.0°), with a face of 4.750 × 12.963 Å at 90.0°. Energies are on a 2×1 k-mesh that is shifted off Γ. There is no vibrational energy, substrate or electrode. The learned potential PET-MAD, with an electrostatic term of ours, relaxed 1949 arrangements of a face on 3 cuts of the crystal, with the inside held, and then 96 whole films. It also relaxed 1 start made from the forms that like films take at another thickness or strain, in a smaller cell or in a like compound. This film comes from such a start. With steps from PET-MAD, r²SCAN+rVV10 relaxed 10 structures, and this is the lowest that keeps the phase. The others ended +0.05, +0.10, +0.12, +0.43, +0.46, +0.50, +0.59, +0.60 and +0.61 eV from it. No larger cell was searched, and no other phase unless this film or a like one fell into it. Every atom was free, with no symmetry. The other functionals' values are single points on that structure and on its crystal's. By our own marks, a film keeps its phase if at most a twentieth of its middle layers' bonds break, as few are new, and as vectors they lie within 0.35 Å of the crystal's on average. A bond that moves by over 1.2 Å counts as broken.", "known_errors": ["r²SCAN+rVV10's adsorption energies of water, with no vibrations, against 10 heats measured on oxides' powders: 39% off on average (our mark is 25%), and 10 are too large in size; the changes between them are 59% off (mark 50%), and 26 of 33 go the right way. This missed our marks.", "r²SCAN+rVV10's adsorption energies of water and ammonia, with no vibrations, against 6 from thermal desorption off single faces of TiO2 and MgO: 24% off on average (our mark is 25%), and 5 are too large in size; the changes between them are 40% off (mark 50%), and 6 of 6 go the right way. This met our marks.", "r²SCAN+rVV10's surface energies with water, against 7 measured on powders: 62% off on average (our mark is 25%), and 0 are too large in size; the changes between them are 92% off (mark 50%), and 13 of 17 go the right way. This missed our marks.", "The crystals' ionisation energies in HSE06, one-shot or self-consistent, against 9 from photoemission on oxides and GaN: 7% off on average (our mark is 10%), and 3 are too large in size; the changes between them are 71% off (mark 50%), and 24 of 27 go the right way. This missed our marks.", "A search with twice the effort, from another seed, found a lower form, by over 0.02 J/m², in 3 of 34 films with an ending or moved ions that keep their phase. The largest gain was 0.09 J/m², or 8% of their mean surface energy.", "The records give the forms so found, but a film with no such start may have missed as much.", "With hydrogen on the faces, the levels depend on which of several nearly tied arrangements is lowest. In 33 of our first 94 watered films with several forms, those within 0.1 eV of each other differed by over 0.5 eV in the vacuum's step, and by up to 1.9 eV, or 30% of an ionisation energy.", "In PBEsol, Quantum ESPRESSO's energies for each area differ from VASP's by 1.1% on average, in 82 of our bare films.", "On average over the 27 of our bare Al2O3 films that had both, one-shot HSE06 differs from self-consistent HSE06 by 0.2% in the energy for each area, +0.06 eV (+0.8%) in the ionisation energy and -0.01 eV (-0.2%) in the gap."], "doubts": ["It was cut through a plane of cations, which left at least one face grooved or stepped, with its outer plane only partly filled. Its layers here are equal groups of cations in order of their heights as cut, and one may span two planes."], "thickness_at_the_crystal's_density_nm": 1.65, "r²SCAN+rVV10_phase": "Of the 144 bonds that its middle has as cut, it has broken 0, and it has made 0 new. As vectors they lie 0.02 Å from the crystal's. The coordination there is 5.8. So it keeps its phase.", "energies": {"about": "The film's energy over that of its crystal and the gases, for the area of its two faces, so it's their mean. The cell takes up 12 H2O, as free molecules at 0 K.", "surface_energy_J_per_m2": {"r²SCAN+rVV10": -0.38, "r²SCAN": -0.392, "PBEsol": -0.459, "LDA": -0.893}, "the_compound's_usual_phase": "α (corundum, R-3c)", "the_film's_energy_over_that_phase's_crystal_and_the_gases_meV_per_cation": {"r²SCAN+rVV10": -60.9, "r²SCAN": -62.8, "PBEsol": -73.5, "LDA": -143.0}, "coverage": "9.74 × (H2O taken up) per nm²", "energy_of_the_change_from_the_bare_film_eV": {"for": "each (H2O taken up)", "r²SCAN+rVV10": -1.947, "r²SCAN": -1.789, "PBEsol": -1.764, "LDA": -2.236, "methods_agree_on_the_sign": "yes"}}, "r²SCAN+rVV10_stress": {"about": "The film's stress beyond its crystal's, as the mean of its two faces. It's positive where a face would shrink, and x is along the cell's first axis.", "surface_stress_N_per_m": {"xx": -0.01, "yy": -3.22, "xy": 0.21}}, "levels_eV": {"the_top's_vacuum_over_the_bottom's": {"r²SCAN+rVV10": 0.0, "r²SCAN": 0.0, "PBEsol": 0.0, "LDA": 0.0}}, "r²SCAN+rVV10_structure": {"about": "Coordinations are Hoppe's effective ones, with their weighted bond lengths. An anion's charge is Bader's, with its hydrogens'. A face's anions are those down to 1.2 Å under its outer layer of cations.", "space_group_within_0.05_A": "P-1", "its_cut_leaves_two_like_faces": true, "the_crystal": {"coordination": 5.8, "bond_A": 1.899, "bader_charge_e": 2.52, "anions": ["6 O on 4 cations at 1.91 Å, -1.68 e"]}, "layers_of_cations_from_the_top": {"coordination": [5.7, 5.7, 5.8, 5.8, 5.8, 5.8, 5.8, 5.8, 5.8, 5.8, 5.7, 5.7], "bond_A": [1.889, 1.888, 1.898, 1.901, 1.898, 1.9, 1.9, 1.898, 1.901, 1.898, 1.888, 1.889], "bader_charge_e": [2.52, 2.52, 2.52, 2.52, 2.52, 2.52, 2.52, 2.52, 2.52, 2.52, 2.52, 2.52]}, "each_face's_anions_and_any_foreign_ones_inside": {"top": ["1 O on 3 cations at 1.82 Å, -1.65 e", "3 O on 4 cations at 1.92 Å, -1.67 e", "3 OH on 1 cation at 1.82 Å, -0.80 e", "4 OH on 2 cations at 1.88 Å, -0.85 e", "3 OH on 3 cations at 1.96 Å, -0.87 e", "1 OH2 on 1 cation at 1.89 Å, -0.06 e"], "bottom": ["1 O on 3 cations at 1.82 Å, -1.65 e", "3 O on 4 cations at 1.92 Å, -1.67 e", "3 OH on 1 cation at 1.82 Å, -0.80 e", "4 OH on 2 cations at 1.88 Å, -0.85 e", "3 OH on 3 cations at 1.96 Å, -0.87 e", "1 OH2 on 1 cation at 1.89 Å, -0.06 e"]}, "cell_A": [[4.75, 0.0, 0.0], [0.0, 12.963, 0.0], [0.0, 0.0, 35.0]], "fractional_positions": {"H": "0.6245 0.7349 0.8002; 0.4305 0.9184 0.7959; 0.6254 0.1322 0.7869; 0.0274 0.0790 0.7588; 0.9493 0.9174 0.7564; 0.9188 0.2511 0.7553; 0.7815 0.6110 0.7552; 0.0495 0.7431 0.7551; 0.0877 0.4821 0.7426; 0.3745 0.4235 0.7284; 0.4400 0.2524 0.7163; 0.7187 0.4875 0.7158; 0.2819 0.8458 0.2842; 0.5604 0.0809 0.2837; 0.6260 0.9097 0.2716; 0.9129 0.8512 0.2574; 0.9509 0.5902 0.2449; 0.2189 0.7223 0.2448; 0.0814 0.0822 0.2447; 0.0509 0.4160 0.2437; 0.9726 0.2544 0.2413; 0.3744 0.2012 0.2131; 0.5697 0.4149 0.2042; 0.3757 0.5984 0.1998", "O": "0.7007 0.0694 0.7767; 0.6905 0.7317 0.7744; 0.3491 0.9074 0.7711; 0.1746 0.0894 0.7389; 0.1797 0.4117 0.7373; 0.8833 0.5686 0.7367; 0.8191 0.9110 0.7349; 0.1664 0.7479 0.7320; 0.8372 0.2494 0.7303; 0.3566 0.9140 0.7009; 0.6651 0.4247 0.6996; 0.7047 0.7480 0.6970; 0.3088 0.2485 0.6948; 0.6529 0.0804 0.6942; 0.3430 0.5864 0.6895; 0.8475 0.2481 0.6608; 0.1582 0.7531 0.6597; 0.1941 0.0817 0.6578; 0.8086 0.5852 0.6558; 0.1530 0.4143 0.6545; 0.8484 0.9168 0.6539; 0.6541 0.0827 0.6212; 0.3458 0.5823 0.6191; 0.6919 0.4161 0.6185; 0.3079 0.9172 0.6179; 0.3457 0.2487 0.6147; 0.6533 0.7504 0.6145; 0.1513 0.4156 0.5818; 0.8479 0.9169 0.5818; 0.8058 0.2495 0.5788; 0.1943 0.7505 0.5781; 0.1537 0.0832 0.5754; 0.8471 0.5830 0.5749; 0.3468 0.2498 0.5425; 0.6541 0.7502 0.5425; 0.6945 0.0833 0.5392; 0.3063 0.5833 0.5389; 0.6528 0.4163 0.5361; 0.3480 0.9169 0.5361; 0.1540 0.0835 0.5032; 0.8467 0.5831 0.5031; 0.1933 0.4163 0.5000; 0.8071 0.9170 0.5000; 0.1538 0.7502 0.4969; 0.8465 0.2498 0.4968; 0.6524 0.4164 0.4639; 0.3477 0.9170 0.4639; 0.6942 0.7500 0.4612; 0.3059 0.2500 0.4608; 0.3463 0.5831 0.4575; 0.6536 0.0835 0.4575; 0.1534 0.7504 0.4251; 0.8467 0.2501 0.4246; 0.8061 0.5829 0.4219; 0.1946 0.0838 0.4212; 0.1525 0.4164 0.4182; 0.8492 0.9177 0.4182; 0.3472 0.5829 0.3855; 0.6546 0.0847 0.3853; 0.6925 0.4161 0.3821; 0.3086 0.9172 0.3815; 0.6547 0.7510 0.3809; 0.3462 0.2506 0.3789; 0.1519 0.4165 0.3461; 0.8476 0.9190 0.3456; 0.1920 0.7481 0.3442; 0.8062 0.2516 0.3422; 0.8423 0.5802 0.3403; 0.1528 0.0852 0.3392; 0.6576 0.7470 0.3105; 0.3473 0.2530 0.3058; 0.6915 0.0848 0.3052; 0.2958 0.5853 0.3030; 0.3355 0.9086 0.3004; 0.6436 0.4193 0.2992; 0.1631 0.0840 0.2697; 0.8339 0.5855 0.2680; 0.1811 0.4223 0.2651; 0.1172 0.7647 0.2633; 0.8209 0.9216 0.2627; 0.8254 0.2439 0.2611; 0.6511 0.4259 0.2289; 0.3099 0.6016 0.2256; 0.2992 0.2640 0.2233", "Al": "0.5173 0.8070 0.7378; 0.4982 0.0142 0.7378; 0.9962 0.1450 0.6975; 0.9868 0.3483 0.6962; 0.0084 0.6433 0.6959; 0.0118 0.8489 0.6941; 0.5011 0.9795 0.6579; 0.4925 0.4866 0.6579; 0.5015 0.6839 0.6573; 0.5037 0.1814 0.6556; 0.9998 0.3154 0.6180; 0.0023 0.0179 0.6178; 0.9987 0.5187 0.6176; 0.0004 0.8140 0.6171; 0.5003 0.3525 0.5789; 0.5007 0.8517 0.5785; 0.5001 0.1481 0.5782; 0.5005 0.6476 0.5782; 0.0000 0.4814 0.5393; 0.9999 0.1854 0.5393; 0.0009 0.9814 0.5392; 0.0004 0.6849 0.5391; 0.4996 0.3149 0.5002; 0.5005 0.8147 0.5001; 0.5000 0.5186 0.4999; 0.5009 0.0184 0.4998; 0.0000 0.6484 0.4609; 0.9995 0.3519 0.4608; 0.0006 0.1479 0.4607; 0.0004 0.8519 0.4607; 0.5000 0.6857 0.4218; 0.5003 0.1852 0.4218; 0.4997 0.4817 0.4214; 0.5001 0.9808 0.4211; 0.0000 0.5193 0.3829; 0.0019 0.8146 0.3824; 0.9980 0.3154 0.3822; 0.0006 0.0179 0.3821; 0.4965 0.1519 0.3444; 0.4991 0.6494 0.3427; 0.5081 0.8467 0.3421; 0.4992 0.3538 0.3421; 0.9884 0.4843 0.3060; 0.9922 0.6900 0.3041; 0.0138 0.9850 0.3038; 0.0040 0.1883 0.3025; 0.5019 0.3192 0.2622; 0.4830 0.5263 0.2622"}}, "notes_on_the_results": {"doubts": ["The bare film that its change counts from lies on another cut of the crystal, so that change includes rearranging the film from one cut to the other."]}, "run_times": ["a crystal's r²SCAN+rVV10 relaxation in VASP, with steps from PET-MAD (10 atoms): 409 s on 8 vCPUs (AMD EPYC).", "a search of the faces with the learned potential PET-MAD, 10 runs (120 to 156 atoms): 308 to 1,189 s each on 16 vCPUs (AMD EPYC, Intel Xeon).", "a film's r²SCAN+rVV10 relaxation in VASP, with steps from PET-MAD, 16 runs (120 to 156 atoms): 899 to 2,229 s each on 32 vCPUs (AMD EPYC, Intel Xeon).", "relaxations with the learned potential PET-MAD, 7 runs (120 to 156 atoms): 42 to 79 s each on 8 vCPUs (AMD EPYC, Intel Xeon).", "a film's single points in VASP, in r²SCAN+rVV10, r²SCAN, PBEsol and the LDA, with Bader's charges by critic2, 2 runs (120 to 156 atoms): 1,621 to 1,871 s each on 32 vCPUs (AMD EPYC, Intel Xeon).", "a crystal's single points in VASP, in r²SCAN+rVV10, r²SCAN, PBEsol and the LDA, with Bader's charges by critic2, 2 runs (10 atoms): 185 to 321 s each on 8 vCPUs (AMD EPYC).", "a molecule's r²SCAN+rVV10 relaxation in VASP, and its single points in the other functionals (3 atoms): 457 s on 16 vCPUs (AMD EPYC).", "a crystal's one-shot HSE06 single point in VASP, after one in r²SCAN+rVV10 (10 atoms): 212 s on 8 vCPUs (AMD EPYC).", "a crystal's one-shot HSE06 single point in VASP, after one in r²SCAN+rVV10 (10 atoms): 375 s on 16 vCPUs (AMD EPYC)."]}